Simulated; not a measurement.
{"formula": "EuCo2Si2", "space_group": "I4/mmm", "property": "Mössbauer parameters", "of": {"nucleus": "151Eu"}, "method": {"name": "r²SCAN", "program": "dft", "known_error": "In our tests its isomer shifts missed 26 measured ones by 1.3 mm/s on average, of a range of 14."}, "notes": ["The parameters are for atoms at rest. Velocities are for the γ ray of 21.54 keV. The coupling is eQVzz, for the ground level's tabulated quadrupole moment Q of +903 mb (Stone, IAEA, INDC(NDS)-0833, 2021).", "The isomer shift is against EuF₃, from the density at the nucleus by a straight line that is fitted to the measured shifts of 26 sites. It spreads the shifts of Eu(II) about half as widely again as they are measured. For Eu(III) it has held only in oxides and a fluoride. Beside Cl and Br, r²SCAN left that ion partly divalent, and its shift 4 mm/s too low. We haven't compared this nucleus's calculated couplings with measured ones.", "Spin–orbit coupling is left out, which can move the gradients at and beside Eu. In our tests it moved some heavy elements' by next to nothing, and Bi's in Bi₂Se₃ by over half.", "The gradients are those of the magnetic state, whose order, uneven filling of the orbitals or slight distortion can give a site a gradient or an asymmetry that the structure's symmetry forbids.", "In a metal, Eu that is really trivalent or of intermediate valence can come out too nearly divalent, with a shift that is several mm/s too low.", "The remaining notes are on the crystal's structure and ground state.", "r²SCAN puts Eu's filled 4f levels too high, which narrows the gap of a compound of divalent Eu or closes it, and its volume can be 5% too small. It also binds trivalent Eu too weakly, by about 0.6 eV for each Eu atom beyond its usual error, in our test against measurement.", "r²SCAN can choose the wrong magnetic order in a metal."], "caution": "The crystal's structure or ground state is in some doubt; see the notes after the results.", "values": {"sites": {"Eu": {"isomer_shift_mm_per_s": -5.5, "quadrupole_coupling_mm_per_s": -10.81, "Vzz_1e21_V_per_m2": -8.6, "asymmetry": 0, "Vzz_axis": "along c"}}}, "structure": {"cell": {"a": 3.89, "c": 10.087}, "sites": [["Eu", "2a", 0, 0, 0], ["Co", "4d", 0, 0.5, 0.25], ["Si", "4e", 0, 0, 0.3636]], "relaxed_in": "r²SCAN", "starting_structure": "a calculated one from the Materials Project"}, "ground_state": {"method": "r²SCAN", "program": "dft", "energy_above_hull_meV_per_atom": 0, "magnetic_order": "ferromagnetic", "kind_of_order_is_decided_in_this_method": false}, "notes_on_the_results": {"notes": ["No hyperfine field is given, since in our tests at Eu and Gd its contact part was 3 to 8 times the whole measured field.", "The remaining notes are on the crystal's structure and ground state.", "The magnetic order is undecided, since the lowest states are too close to rank with confidence."]}, "run_times": {"this_property": ["r²SCAN single point with electric field gradients, 2 runs (5 atoms, spin-polarised): 27 s (3,087 k-points) and 39 s (5,400 k-points) on 16 vCPUs (AMD EPYC)."]}}